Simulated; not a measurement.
{"formula": "Ga4GeSb2Te", "space_group": "I-42m", "property": "Pockels effect", "method": {"name": "r²SCAN perturbation theory for χ⁽²⁾, the Raman tensors and the Born charges, and r²SCAN+rVV10 finite displacements for the vibrations at Γ, in a clamped cell at 0 K and at low optical frequency", "program": "The DFT code, with our own scripts for combining those by Veithen, Gonze and Ghosez's formula", "known_error": "The error of these figures isn't known, since our tests against measurement counted no such run."}, "notes": ["If spin–orbit coupling, which this response leaves out, makes the real gap narrower than r²SCAN's is without it, the electrons' response is probably larger, and if it closes or inverts the gap these values don't hold.", "The remaining notes are on the crystal's structure and ground state.", "The ground state's two gaps alone don't show whether spin–orbit coupling has inverted the bands.", "Without spin–orbit coupling, a narrow gap in r²SCAN+rVV10 of a compound of Sb, Te, Hg or Tl can be too wide as well as too narrow.", "With spin–orbit coupling a gap in r²SCAN+rVV10 is usually too narrow, unless the bands are inverted, so it needn't be nearer the real one than the gap without."], "caution": "Some of these results are doubtful; see the notes after them.", "structure": {"cell": {"a": 6.023, "c": 12.047}, "sites": [["Ga", "8i", 0.228, 0.228, 0.1222], ["Ge", "2a", 0, 0, 0], ["Sb", "4d", 0, 0.5, 0.25], ["Te", "2b", 0, 0, 0.5]], "relaxed_in": "r²SCAN+rVV10", "starting_structure": "a calculated one, made by putting other elements into a structure from the Materials Project or the Crystallography Open Database and relaxing it with the learned potential PET-OMat"}, "values": {"largest_r_pm_per_V": null, "largest_n3r_pm_per_V": null, "largest_n3r_over_the_permittivity_along_the_field_pm_per_V": null}, "ground_state": {"method": "r²SCAN+rVV10", "program": "dft", "energy_above_hull_meV_per_atom": 5, "magnetic_order": "none"}, "notes_on_the_results": {"notes": ["This run failed a check, so its figures are only in these notes, as calculated, and aren't given as values. In r²SCAN+rVV10 the least direct gap is only 0.56 eV, which is too small for us to rely on a response of third order.", "The electrons' response keeps r²SCAN's own gap, which is about 0.6 eV on its k-mesh, though a mesh can miss the band edges. The cell is clamped, as above its acoustic resonances, so the part that a piezoelectric strain adds is left out.", "r in pm/V, with its electrons' and its ions' parts in brackets, and x, y and z along a, b and c: r₄₁ = +5.14 (+6.01, −0.87), r₆₃ = +5.09 (+5.92, −0.83), and symmetry gives the rest.", "The largest coefficient for any polarisation of the light and direction of the field is 5.92 pm/V, for light polarised at θ = 54° from z and φ = 45° from x, and a field at θ = 55° from z and φ = 45° from x. The clamped permittivity along that field is 16.4.", "Of that coefficient, taken as positive, the electrons give +6.91 pm/V and the ions −0.99. The ions' largest parts come from the vibrations at 220 cm⁻¹ (−0.37 pm/V, with its kinetic energy 60% on Ga and 39% on Sb), 262 cm⁻¹ (−0.28 pm/V, with 49% on Ga and 45% on Ge) and 275 cm⁻¹ (−0.17 pm/V, with 49% on Ge and 48% on Ga).", "The electrons' refractive index n at low frequency is 3.824 for light polarised across c and 3.797 along it. A field E changes the refractive index n by −n³rE/2.", "The product n³r reaches 329 pm/V, for about the same light and field as r.", "The ratio of n³r to the clamped permittivity along the field reaches 20.0 pm/V, for about the same light and field as r.", "The k-points, the basis and the real-space grids leave an error of up to about 18% of the largest entry of χ⁽²⁾ or of the Raman tensors. That is the program's own bound, whose part from the k-points was 2 to 25 times the true error in our tests."]}, "run_times": {"this_property": ["r²SCAN DFPT Raman tensors and χ⁽²⁾ with their ground state, 2 runs (8 atoms, 2,016-point k-mesh for the field's response in a reduced basis): 56 min (4×4×4 k-mesh) and 67 min (5×5×5 k-mesh) on 32 vCPUs.", "r²SCAN+rVV10 finite-difference Γ-point phonons with their ground state (8 atoms, 200 k-points): 3.8 min on 16 vCPUs (AMD EPYC).", "r²SCAN DFPT permittivity and Born charges with their ground state (8 atoms, 200 k-points, 4,320-point k-mesh for the field's response in a reduced basis): 49 min on 32 vCPUs (Intel Xeon).", "Together these used 92 vCPU-hours."]}}